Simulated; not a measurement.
{"property": "formation energy and charge levels of a defect in a 2D semiconductor or insulator", "host": "monolayer ZrSe₂ (1T)", "formula": "ZrSe2", "defect": "an adatom of N", "symbol": "N_ad", "series": ["Adatoms on monolayer ZrSe₂, with what is put in changing", "Monolayers with N as an adatom, with the host changing"], "method": "Plane-wave PAW DFT in our DFT code, on a free-standing monolayer that repeats only in its plane, with no symmetry and no vibrations. r²SCAN+rVV10 made 95 rough relaxations in a cell of 36 sites at one k-point, from different sites, remade bonds, random moves and net spins, and from the lowest neutral shapes among 120 relaxations in the learned potential PET-MAD and in another. r²SCAN+rVV10 relaxed the lowest few at each charge in the main cell of 108 sites at Γ, and HSE06, which has no dispersion here, relaxed the lowest few of those, and each charge's shape at the next. r²SCAN+rVV10 also tried HSE06's lowest. rev-vdW-DF2 relaxed only r²SCAN+rVV10's lowest, or failing that HSE06's. Each of these three functionals has its own lattice, which is held. Forces were brought under 0.025 eV/Å. The charges from −2 to +2 were tried. The screened hybrid is a single point on HSE06's structure. It is r²SCAN with a share of exact exchange that follows the sheet's calculated screening, from 7% at short range to 100% at long range. Spin–orbit coupling is only in the values that name it, which are single points with any moment along the normal. Each listed charge's lowest state in the main cell was tested by our DFT code's search for lower electronic states. A charged cell is corrected to a lone defect by our own form of the dielectric-slab correction (after Komsa and others, Phys. Rev. X 4, 031044), with r²SCAN+rVV10's static polarisabilities and the far atoms' potentials.", "lab_check_and_known_error": "This kind missed its lab check for levels, sites and ionisation energies, and passed it for the type of doping. The levels were measured by tunnelling in Mo and W dichalcogenides on substrates, while these sheets are free, and are themselves uncertain by 0.1 to 0.35 eV. With spin–orbit shifts added, HSE06's one-electron levels missed 21 measured depths by 0.30 eV on average (14% of the gap, against a mark of 10%), mostly by being shallower, and ordered 87% of clearly different pairs rightly. Its charge transition levels missed 12 by 0.29 eV (15%), the screened hybrid's by 0.27 (14%), and both ordered only 55% rightly. HSE06 had the measured type of doping in 24 of 26 cases, and the site, shape or spin in 10 of 14, some of them measured on thicker crystals, and two hosts' ionisation energies missed by 3% on average. Before doubtful measurements were set aside those were 25 of 29, 10 of 15 and, for three hosts, 6%. No formation energy was checked against a measurement. In r²SCAN+rVV10, and mostly in Mo and W dichalcogenides, a cell about twice as large moved formation energies and levels by 0.02 eV on average (under 1% of the mean energy or gap), though a shallow carrier's can move by 0.2. In that functional VASP repeated 49 formation energies to 0.02 eV on average (0.7% of their mean size), and 99 levels to under 0.01 eV (0.3% of the gap). In 59 cases from across this kind, a search with three times the starts found an HSE06 state that was over 0.1 eV lower (4% of a typical gap) at 10 of 195 charges, by up to 0.85 eV, though at none in a Mo or W dichalcogenide.", "definitions": "A defect counts as named while its guests stay near their sites and no other atom leaves its own by most of a bond. Other defects of the same atoms, such as swaps, weren't searched in full. Charge transition levels are thermodynamic, between the lowest shapes and spins found at each charge, and include the weakly screened energy of charging a sheet in vacuum. Of the band gaps, only the screened hybrid's and G₀W₀'s have that energy too, so a level just beyond another method's edge (a negative depth) can be inside a free sheet's gap. The screened hybrid's depths can be a few tenths of an eV too large, as its gap is mostly wider than G₀W₀'s and lacks spin–orbit coupling. A substrate or a dielectric would narrow the gap, and make donors and acceptors shallower. A carrier spreads over the cell if its mean weight on the outer half of the atoms is over 60% of that on all. A charge that is only such a carrier isn't counted, and a method that doesn't hold a charge has no value for its levels. A defect that is positive at mid-gap acts as a donor, and one that is negative as an acceptor, while a neutral one may still be a deep trap. There two charges are given where a level lies within 0.1 eV, and a neutral defect's spread carrier counts as given up. The screening length is 2π times the in-plane polarisability. One-electron levels are Kohn–Sham eigenvalues above that method's valence band, aligned by the far atoms with no charge correction. They're among the ten bands on either side of the last filled one, less those that spread over the cell. Without spin or spin–orbit coupling each holds two electrons. HSE06's solid reservoirs have r²SCAN+rVV10's cells, which are scaled to its own minimum unless they hold layers, chains or molecules. In a limit that is rich in one of the host's elements, the monolayer sets the other's, and no further compound is considered. A method in which the monolayer is unstable against its elements has no such limits. Heights count from the bent sheet, and nearest atoms are in Å from the defect's middle, with z along the normal. Moments are Hirshfeld's. A small v is a vacancy.", "notes": ["In HSE06 and r²SCAN+rVV10 neutral N_ad is metastable, since the same atoms are lower as another defect, which is described at the end. No barrier between them was calculated, and no other neutral value is of that form.", "At the charge +2, r²SCAN+rVV10 didn't hold a further hole at the defect.", "At the charge -1, HSE06 didn't hold a further electron at the defect, though a run held it with the same atoms as another defect.", "At the charge -2, r²SCAN+rVV10 didn't hold a further electron at the defect, though a run held it with the same atoms as another defect."], "host_values": {"lattice_constants_Å": {"HSE06": [3.792], "r²SCAN+rVV10": [3.793], "rev-vdW-DF2": [3.777]}, "bonds_in_HSE06_Å": {"Zr–Se": [2.69]}, "band_gap_eV": {"HSE06": 1.21, "screened hybrid": 1.82, "r²SCAN+rVV10": 0.84, "rev-vdW-DF2": 0.46, "r²SCAN+rVV10 with spin–orbit coupling": 0.69, "G₀W₀ from r²SCAN, on HSE06's structure": 1.74}, "valence_band_from_the_vacuum_eV": {"HSE06": -6.18, "screened hybrid": -6.5, "r²SCAN+rVV10": -5.99, "rev-vdW-DF2": -5.76, "r²SCAN+rVV10 with spin–orbit coupling": -5.83}, "static_screening_length_in_r²SCAN+rVV10_Å": 169.1, "carriers_trapped_by_the_perfect_sheet": {"about": "In the same cells and methods, the sheet with no defect was searched for a pair of holes or of electrons that traps itself, from joined atoms and broken bonds, and in HSE06 for a single carrier, from a few distortions. A positive depth means that they are lower trapped than in the band, and a negative one that the state is metastable. No barrier to trapping was calculated, and none of this was checked against a measurement.", "states": [{"carriers": "two holes", "structure_in_HSE06": "Of the host's atoms, these have drawn together: Se–Se from 3.79 to 2.39 Å. Of the host's atoms, these have drawn apart: Se–Zr from 2.69 to 3.69 Å (×2). The sheet bends by 0.3 Å across the cell.", "transition": "(+2/0)", "above_the_valence_band_eV": {"HSE06": -0.48, "screened hybrid": -0.25, "r²SCAN+rVV10": -0.73}}]}, "formation_energy_eV_per_formula_unit": {"HSE06": -4.71, "r²SCAN+rVV10": -4.49, "rev-vdW-DF2": -3.9}}, "formation_energy_when_neutral_eV": {"caution": "Some of these results are doubtful; see the notes after them.", "from N₂ gas": {"HSE06": 3.26, "r²SCAN+rVV10": 2.99, "rev-vdW-DF2": 2.77}, "notes_on_the_results": {"caution": ["At the charge 0 the same atoms were 1.9 eV lower as another defect, in HSE06, which isn't counted."]}}, "energy_released_as_the_free_neutral_atom_joins_the_sheet_eV": {"HSE06": 1.64, "r²SCAN+rVV10": 1.8, "rev-vdW-DF2": 2.39}, "charge_with_the_Fermi_level_at_mid_gap": {"HSE06": "+1 or 0", "screened hybrid": "0", "r²SCAN+rVV10": "0", "rev-vdW-DF2": "0"}, "charges_stable_within_the_gap": {"HSE06": [1, 0], "screened hybrid": [1, 0]}, "charge_transition_levels": [{"transition": "(+1/0)", "caution": "Some of these results are doubtful; see the notes after them.", "from_the_vacuum_eV": {"HSE06": -5.65, "screened hybrid": -5.79, "r²SCAN+rVV10": -5.77, "rev-vdW-DF2": -5.66, "r²SCAN+rVV10 with spin–orbit coupling": -5.77}, "above_the_valence_band_eV": {"HSE06": 0.53, "screened hybrid": 0.7, "r²SCAN+rVV10": 0.22, "rev-vdW-DF2": 0.1, "r²SCAN+rVV10 with spin–orbit coupling": 0.06}, "below_the_conduction_band_eV": {"HSE06": 0.68, "screened hybrid": 1.12, "r²SCAN+rVV10": 0.62, "rev-vdW-DF2": 0.35, "r²SCAN+rVV10 with spin–orbit coupling": 0.62}, "notes_on_the_results": {"caution": ["At the charge +1 the same atoms were 0.4 eV lower as another defect, in r²SCAN+rVV10's rough search, which isn't counted. At the charge 0 the same atoms were 1.9 eV lower as another defect, in HSE06, which isn't counted."]}}], "agreement_of_the_methods": "HSE06, r²SCAN+rVV10 and rev-vdW-DF2 agree on the sign of the formation energy from the elements, and span 0.49 eV, or 15% of the largest. HSE06, screened hybrid, r²SCAN+rVV10 and rev-vdW-DF2 agree on its charge at mid-gap, though a level lies close to there. From the vacuum, the 4 functionals' (+1/0) levels span 0.14 eV, or 12% of HSE06's gap.", "states": [{"charge": 1, "method": "HSE06", "net_spin_μB": 0, "structure": "One N lies 0.34 Å beyond the sheet's outer plane of atoms, in a hollow, with 2 Se at 1.90 Å and 1 Zr at 2.02 Å. The sheet bends by 0.2 Å across the cell.", "Bader_charges_e": ["N -1.12"], "one_electron_levels_in_the_gap_eV": {"HSE06": [], "r²SCAN+rVV10 with spin–orbit coupling": []}, "charge_correction_eV": 0.4, "nearest_atoms": ["N 0.00 0.00 1.85", "Se 1.73 -0.76 1.69", "Se -1.73 -0.76 1.70", "Zr 0.00 0.76 -0.02", "Se 0.00 3.02 1.48", "Se 0.00 -1.46 -1.65", "Se 0.00 -3.82 1.36", "Zr -1.86 -2.77 -0.26", "Zr 1.86 -2.77 -0.26"], "next_states_found": [{"higher_by_eV": {"HSE06": 0.5}, "net_spin_μB": 0, "structure": "One N lies 0.62 Å beyond the sheet's outer plane of atoms, with 1 Se at 1.75 Å and 1 Zr at 2.08 Å. Of the host's atoms, these have drawn apart: Se–Zr from 2.69 to 3.21 Å (×2). The sheet bends by 0.1 Å across the cell."}]}, {"charge": 0, "method": "HSE06", "net_spin_μB": 1, "structure": "One N lies 0.70 Å beyond the sheet's outer plane of atoms, bridging two atoms, with 1 Se at 1.81 Å and 1 Zr at 2.04 Å. The sheet bends by 0.2 Å across the cell.", "largest_moments_μB": ["N 0.54", "Se 0.18"], "Bader_charges_e": ["N -0.94"], "one_electron_levels_in_the_gap_eV": {"HSE06": ["1.10: down, empty, 48% on Zr, 36% on Se, 15% on N"], "r²SCAN+rVV10 with spin–orbit coupling": ["0.55: empty"]}, "nearest_atoms": ["N 0.00 0.00 2.40", "Se -1.50 -0.86 1.89", "Zr 0.62 0.36 0.48", "Se 2.77 -0.79 1.75", "Se 0.69 2.80 1.74", "Zr -1.17 -3.00 -0.06", "Zr -3.19 0.49 -0.06", "Se 0.66 -4.00 1.61", "Se -3.13 2.58 1.60", "Se 0.70 -1.68 -1.35"], "next_states_found": [{"higher_by_eV": {"HSE06": 0.49}, "net_spin_μB": 1, "structure": "One N lies 0.34 Å beyond the sheet's outer plane of atoms, in a hollow, with 2 Se at 1.90 Å and 1 Zr at 2.02 Å. The sheet bends by 0.2 Å across the cell."}]}], "lowest_neutral_shapes_of_the_search": [{"method": "r²SCAN+rVV10, roughly, in the small cell", "above_the_lowest_eV": 0.0, "net_spin_μB": 1, "structure": "One N lies 0.67 Å beyond the sheet's outer plane of atoms, bridging two atoms, with 1 Se at 1.82 Å and 1 Zr at 2.06 Å."}, {"method": "r²SCAN+rVV10, roughly, in the small cell", "above_the_lowest_eV": 1.65, "net_spin_μB": 1, "structure": "One N lies 1.72 Å beyond the sheet's outer plane of atoms, in line with a site of Se along the normal, with 1 Se at 1.76 Å."}], "the_same_neutral_atoms_as_another_defect": {"lower_by_eV": {"HSE06": 1.88, "r²SCAN+rVV10": 2.0}, "method": "HSE06", "net_spin_μB": 1, "structure": "One N lies 0.78 Å from the sheet's middle plane, bridging two atoms, with 1 Se at 1.85 Å and 3 Zr at 2.05 and 2.21 (×2) Å. Of the host's atoms, these have drawn together: Zr–Zr from 3.79 to 3.43 Å. Of the host's atoms, these have drawn apart: Se–Zr from 2.69 to 3.80 Å. The sheet bends by 0.2 Å across the cell."}, "run_times": ["r²SCAN+rVV10 single point in our DFT code (36 atoms): 15 s on 4 vCPUs (AMD EPYC).", "r²SCAN+rVV10 rough relaxations of the search, up to eight in turn, in our DFT code, 18 runs (37 atoms): 62 to 1,769 s each on 4 vCPUs (AMD EPYC 9755).", "relaxations with a learned potential, and not DFT (37 atoms): 6 s on one shared H100.", "relaxations with the learned potential PET-MAD, and not DFT (37 atoms): 142 s on 16 vCPUs (AMD EPYC).", "r²SCAN+rVV10 single point in our DFT code, 4 runs (108 to 109 atoms): 87 to 221 s each on 16 vCPUs (AMD EPYC, Intel Xeon 6975P-C).", "r²SCAN+rVV10 relaxation in our DFT code, 8 runs (109 atoms): 245 to 1,183 s each on 16 vCPUs (AMD EPYC 9755, Intel Xeon 6975P-C, Intel Xeon Platinum 8488C).", "HSE06 single point in our DFT code (108 atoms): 17 s on one H200.", "HSE06 relaxation in our DFT code, 9 runs (109 atoms): 19 to 44 s each on one H100.", "r²SCAN+rVV10 search for a lower electronic state in our DFT code, 3 runs (109 atoms): 649 to 705 s each on 16 vCPUs (AMD EPYC 9755, Intel Xeon Platinum 8488C).", "HSE06 search for a lower electronic state in our DFT code, 3 runs (109 atoms): 53 to 99 s each on one H100.", "screened hybrid single point in our DFT code (108 atoms): 40 s on one H200.", "screened hybrid single point with a search for a lower electronic state in our DFT code, 2 runs (109 atoms): 71 to 160 s each on one H100.", "rev-vdW-DF2 single point in our DFT code (108 atoms): 76 s on 16 vCPUs (AMD EPYC).", "rev-vdW-DF2 relaxation with a search for a lower electronic state in our DFT code, 2 runs (109 atoms): 302 to 838 s each on 16 vCPUs (AMD EPYC 9755, Intel Xeon 6975P-C).", "r²SCAN+rVV10 spin–orbit single point in our DFT code (108 atoms): 14 s on one H200.", "r²SCAN+rVV10 spin–orbit single point with a search for a lower electronic state in our DFT code, 2 runs (109 atoms): 27 to 45 s each on one H100."]}